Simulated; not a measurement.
{"formula": "Mn3(BO3)2", "space_group": "Pnnm", "property": "magnetic ordering temperature, exchange couplings and magnons", "method": {"name": "r²SCAN+U (U = 1.7 eV on Mn) fit to collinear orders' energies, with a classical Monte Carlo", "program": "The DFT code and UppASD 6.0.2", "known_error": "On oxides and fluorides with a U it was mostly too low, and came within a quarter of the measured ordering temperature for 7 of 9 in our first test but only 1 of 11 in a second, where it gave 0.1 to 2 times the measured one, and it was far too high for a ferromagnetic iodide."}, "notes": ["These values belong to the calculated collinear order, which may well not be the real one, and another order would have others.", "The couplings are from the energies of collinear orders, with the relaxed crystal held. 24 runs were made, in cells of up to 44 atoms. The k-meshes have 24 to 36 points.", "The model leaves out anisotropy, which can hold a collinear order against a small gain.", "The Curie–Weiss temperature is much rougher than an ordering temperature, and can have the wrong sign where couplings compete.", "A coupling's neighbours are the number of such pairs that an atom of its first site has, on average.", "With the same couplings, quantum spins S would have mean-field and Curie–Weiss temperatures (S + 1)/S times as large as these classical ones.", "With a U the couplings and magnons may still be too strong. Classical spins order too low, which can hide that in the temperature.", "An element's sites are numbered as they come in the structure.", "The remaining notes are on the crystal's structure and ground state.", "A non-collinear magnetic order, of which none was calculated, may be lower.", "In our tests on oxides of divalent Mn or Ni, the gap in r²SCAN with a U was mostly too narrow, by up to 1.8 eV.", "r²SCAN+U can choose the wrong magnetic order, or give one to a crystal that really has none."], "caution": "Some of these results are doubtful; see the notes after them.", "structure": {"cell": {"a": 4.653, "b": 5.694, "c": 8.73}, "sites": [["Mn", "2a", 0, 0, 0], ["Mn", "4f", 0, 0.5, 0.1885], ["B", "4g", 0.4614, 0.2575, 0], ["O", "4g", 0.253, 0.6817, 0], ["O", "8h", 0.1886, 0.7129, 0.3653]], "relaxed_in": "r²SCAN+U (U = 1.7 eV on Mn)", "starting_structure": "a measured one from the Crystallography Open Database"}, "values": {"neel_temperature_K": null, "mean_field_temperature_K": null, "curie_weiss_temperature_K": -106, "model_keeps_the_order": false, "magnon_bandwidth_meV": null, "mean_spins_with_what_they_induce_μB": {"Mn1": 5.0, "Mn2": 5.0}, "chief_couplings": [{"pair": "Mn1–Mn2", "distance_Å": 3.29, "neighbours": 4, "spins": "half opposed", "J_meV": -0.45}, {"pair": "Mn1–Mn2", "distance_Å": 3.58, "neighbours": 4, "spins": "half opposed", "J_meV": -3.58}, {"pair": "Mn1–Mn2", "distance_Å": 5.7, "neighbours": 4, "spins": "half opposed", "J_meV": -0.22}, {"pair": "Mn1–Mn2", "distance_Å": 6.45, "neighbours": 4, "spins": "half opposed", "J_meV": -0.12}, {"pair": "Mn2–Mn2", "distance_Å": 3.29, "neighbours": 1, "spins": "opposed", "J_meV": -5.23}, {"pair": "Mn2–Mn2", "distance_Å": 3.83, "neighbours": 4, "spins": "opposed", "J_meV": -3.04}, {"pair": "Mn2–Mn2", "distance_Å": 5.44, "neighbours": 1, "spins": "opposed", "J_meV": -1.86}, {"pair": "Mn2–Mn2", "distance_Å": 5.7, "neighbours": 2, "spins": "opposed", "J_meV": -1.0}, {"pair": "Mn2–Mn2", "distance_Å": 5.7, "neighbours": 4, "spins": "parallel", "J_meV": -0.13}, {"pair": "Mn1–Mn1", "distance_Å": 4.65, "neighbours": 2, "spins": "parallel", "J_meV": -1.13}, {"pair": "Mn1–Mn1", "distance_Å": 5.71, "neighbours": 8, "spins": "opposed", "J_meV": -0.17}]}, "measured": ["The measured magnetic order is antiferromagnetic, on a powder (quoted by Pisarev et al., arXiv:1509.00344, 2015).", "A real order can be non-collinear, or repeat over a longer distance than any of the few arrangements that are calculated.", "Measured: Curie-Weiss temperature -185 K (kotoite, polycrystal, magnetic susceptibility)."], "ground_state": {"method": "r²SCAN+U", "program": "dft", "energy_above_hull_meV_per_atom": 0, "magnetic_order": "antiferromagnetic", "kind_of_order_is_decided_in_this_method": false}, "notes_on_the_results": {"notes": ["They are fitted to E = −Σ J e·e over pairs of unit vectors, so a positive J favours parallel spins. There are 16 couplings, out to 6.6 Å, which take in those of longer bonds. Of the couplings, 5 are too small to tell from none, and taken as none. The fit has no separate term for one bond within that reach. The fit misses the energies by 0.16 meV per spin, where those energies span 21 meV per spin.", "All of one atom's couplings add up to: Mn1 −0.93, Mn2 +20.8 meV. In such a sum each counts as positive where it favours this order. In the model, parallel spins lie 20 meV per spin above this order, with the structure held.", "Cooled in UppASD, the model ends in a spiral or canted state, 1.3 meV per spin below this order. That gain is 15.7% of the cooled state's energy. In that state the Mn1–Mn2 pairs at 3.58 Å that are parallel in this order have a mean cosine of −0.64, and the Mn1–Mn2 pairs at 3.58 Å that are opposed in this order have a mean cosine of −0.65.", "In a classical Monte Carlo (UppASD) the cooled state orders at 52 K, against 80 K in mean field. Since that state isn't the collinear order that was calculated, neither of its temperatures is given as a value.", "The remaining notes are on the crystal's structure and ground state.", "The magnetic order is undecided, since the lowest states are too close to rank with confidence.", "The gap depends on the order: in r²SCAN+U and on the same k-points, another state, with a net moment of 5.0 μB per formula unit, has a gap that is 0.17 eV narrower."]}, "run_times": {"this_property": ["r²SCAN+U single point, 6 runs (22 atoms, 36 k-points, spin-polarised): 30 to 56 s each on 4 vCPUs (AMD EPYC), summing to 3.7 min.", "r²SCAN+U single point, 18 runs (44 atoms, spin-polarised): from 16 s to 1.8 min (both of those: 3×3×3 k-mesh) on 16 vCPUs, summing to 11 min.", "UppASD, classical Heisenberg Monte Carlo temperature scan with the model's ground state (6 spins and 66 couplings per cell, supercells of some thousands of spins): 21 s on 16 vCPUs (Intel Xeon).", "Together these used 3.2 vCPU-hours."]}}